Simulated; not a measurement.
{"formula": "GeSe", "space_group": "R3m", "property": "electronic permittivity and Born charges", "method": {"name": "HSE06 perturbation theory, with the ions held, on the structure from r²SCAN", "program": "dft", "known_error": "In our tests of HSE06 on 19 crystals without moments, the electronic permittivity was typically 2% from the measured one, and at worst 35% too low."}, "notes": ["The indices and the reflectance, at normal incidence, hold well below the gap and above the vibrations, and the polarisability is by Clausius and Mossotti's relation. A single permittivity is a mean over directions, and the single index and the reflectance follow from the mean electronic permittivity. The principal indices are listed lowest first, and the birefringence is their spread.", "Tensors have x along a and y in the plane of a and b, and a Born tensor is that of the atom at its site's listed position, with a row for each direction of the field.", "The structure's stability wasn't tested in HSE06."], "caution": "Some of these results are doubtful; see the notes after them.", "values": {"electronic_permittivity": 18.2, "refractive_index": 4.27, "principal_refractive_indices": [4.107, 4.35, 4.35], "birefringence": 0.243, "reflectance_below_the_gap": 0.385, "electronic_polarisability_Å3_per_formula_unit": 9.69, "electronic_permittivity_tensor": [[18.9, 0, 0], [0, 18.9, 0], [0, 0, 16.9]], "born_charges_e": [{"site": "Ge", "mean": 3.42, "tensor": [[3.94, 0, 0], [0, 3.94, 0], [0, 0, 2.37]]}, {"site": "Se", "mean": -3.42, "tensor": [[-3.94, 0, 0], [0, -3.94, 0], [0, 0, -2.37]]}]}, "measured": ["Measured on GeSe (Pnma): refractive index 4.25 (at 589 nm)."], "structure": {"cell": {"a": 3.914, "c": 10.776}, "sites": [["Ge", "3a", 0, 0, 0], ["Se", "3a", 0, 0, 0.4569]], "relaxed_in": "r²SCAN", "starting_structure": "a calculated one from the Alexandria database"}, "ground_state": {"method": "r²SCAN", "program": "dft", "energy_above_hull_meV_per_atom": 68, "magnetic_order": "none"}, "notes_on_the_results": {"notes": ["Those differ slightly, which adds to the error of any difference between the runs, and can by itself fail a check.", "The field's first k-mesh was too coarse, so HSE06's response is from a finer one.", "Where the gap without exact exchange is narrow or closed, as it is here, HSE06's electronic permittivity can be far off.", "The remaining notes are on the crystal's structure and ground state.", "Another structure of this formula, one from Alexandria in space group R-3m, lies 64 meV per atom below the crystal.", "Another structure of this formula, a measured one (COD 1528768) in space group Pnma, lies 31 meV per atom below the crystal.", "In r²SCAN, a gap as narrow as this crystal's is often half the real one, or less."]}, "run_times": {"this_property": ["HSE06 single point (2 atoms, 196 k-points): 5 s on 16 vCPUs (AMD EPYC).", "HSE06 DFPT permittivity and Born charges with their ground state (2 atoms, 196 k-points, 4,320-point k-mesh for the field's response in a reduced basis, 3×3×3 k-mesh for the exact exchange in that response): 6.5 min on 32 vCPUs (Intel Xeon).", "HSE06 DFPT permittivity and Born charges with their ground state (2 atoms, 9×9×9 k-mesh, further k-points of its own for the field's response): 2.8 min on 16 vCPUs (Intel Xeon).", "Together these used 4.2 vCPU-hours."]}}